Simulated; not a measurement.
{"formula": "PbC4N6", "space_group": "Pnma", "property": "relaxed structure and formation energy", "method": {"name": "r²SCAN", "program": "dft", "known_error": "On compounds other than oxides and halides in our tests, it missed measured formation enthalpies by 0.06 eV per atom and volumes by 1.6% on average. Its competing phases and elements may have used any of our builds. Put on one zero, their energies agreed within 0.13 meV per atom in nine of ten, but about one magnetic run in fifty ended in another state."}, "notes": ["The values with spin–orbit coupling rest on a further run, with no atom moved. All the others leave it out. In our tests on four compounds of Pb, formation energies lay 0.12 eV per atom below measured enthalpies on average without the coupling, and 0.03 below with it.", "The hull is built from a list of measured and predicted phases of these elements, in the same method. Most of those were relaxed by a learned potential and then loosely by DFT, which in a few left the potential's cell as it was.", "Without spin–orbit coupling, which lowers free atoms of Tl, Pb, Bi and Po, the cohesive energy is too high.", "A label such as C1 counts that element's sites, in the structure's order.", "The formation energy is relative to fcc Pb, graphite and N₂ molecules.", "Our list of phases has no other structure of this formula, so none was compared.", "The gap in r²SCAN is typically 20 to 30% too narrow, by our tests.", "With spin–orbit coupling a gap in r²SCAN is usually too narrow, so it needn't be nearer the real one than the gap without."], "structure": {"cell": {"a": 13.624, "b": 3.956, "c": 12.115}, "sites": [["Pb", "4c", 0.2166, 0.25, 0.1183], ["C", "4c", 0.0165, 0.25, 0.887], ["C", "4c", 0.1543, 0.25, 0.4278], ["C", "4c", 0.1731, 0.25, 0.819], ["C", "4c", 0.4966, 0.25, 0.1381], ["N", "4c", 0.0912, 0.25, 0.3499], ["N", "4c", 0.1108, 0.25, 0.8981], ["N", "4c", 0.2199, 0.25, 0.491], ["N", "4c", 0.238, 0.25, 0.7551], ["N", "4c", 0.411, 0.25, 0.1382], ["N", "4c", 0.4306, 0.25, 0.6118]], "relaxed_in": "r²SCAN", "before_relaxation": {"source": "a measured one from the Crystallography Open Database", "space_group": "Pnma", "cell": {"a": 13.501, "b": 3.995, "c": 11.98}, "sites": [["Pb", "4c", 0.2141, 0.25, 0.12], ["C", "4c", 0.0203, 0.25, 0.8884], ["C", "4c", 0.1533, 0.25, 0.4316], ["C", "4c", 0.1726, 0.25, 0.8266], ["C", "4c", 0.4959, 0.25, 0.1403], ["N", "4c", 0.0927, 0.25, 0.3433], ["N", "4c", 0.1136, 0.25, 0.9134], ["N", "4c", 0.2176, 0.25, 0.4949], ["N", "4c", 0.2356, 0.25, 0.7522], ["N", "4c", 0.4097, 0.25, 0.1427], ["N", "4c", 0.4331, 0.25, 0.6109]]}}, "values": {"formation_energy_eV_per_atom": 0.292, "energy_above_hull_meV_per_atom": 301, "cohesive_energy_eV_per_atom": 5.35, "band_gap_eV": 4.07, "gap_is_direct": true, "least_direct_gap_eV": 4.07, "density_g_per_cm3": 3.45, "volume_Å3_per_atom": 14.84, "magnetic_order": "none", "formation_energy_with_spin_orbit_eV_per_atom": 0.326, "band_gap_with_spin_orbit_eV": 3.51, "least_direct_gap_with_spin_orbit_eV": 3.51, "dimensions_of_bonding": 3, "is_polar": false, "nearest_neighbours_Å": {"C–N": 1.17, "Pb–N": 2.65}, "neighbours": {"Pb": "8 N at 2.65 to 3.03 Å [1 more N at 3.29 Å]", "C1, C2, C3 and C4": "2 N at 1.17 to 1.30 Å (173 to 174° apart)", "N1": "2 C at 1.28 and 1.30 Å (126° apart)", "N2": "2 C at 1.28 and 1.29 Å (126° apart) and 1 Pb at 3.03 Å", "N3, N4 and N6": "1 C at 1.17 to 1.18 Å and 2 Pb at 2.65 to 2.82 Å", "N5": "1 C at 1.17 Å and 1 Pb at 2.66 Å (C–N–Pb 175°)"}, "shortest_distances_of_other_pairs_Å": {"Pb–Pb": 3.96}, "lowest_mixture_of_other_formulas": [{"formula": "N2", "space_group": "Pa-3", "share_of_atoms": 0.545, "formation_energy_eV_per_atom": -0.016, "structure_is_from": "the Materials Project"}, {"formula": "C", "share_of_atoms": 0.364}, {"formula": "Pb", "share_of_atoms": 0.091}], "energy_above_that_mixture_meV_per_atom": 301}, "measured": ["Measured at an unlisted temperature: a = 13.501 Å, b = 3.995 Å and c = 11.980 Å (Shi et al., New Journal of Chemistry, 2002; COD 7050990). The relaxed volume is 1.1% larger. In the measured cell, the relaxed fractional coordinates put every atom within 0.19 Å of its measured place. One C atom's 2 nearest N in the measured crystal lie at a mean of 1.27 Å, and in the relaxed one the same atoms lie at a mean of 1.23 Å. Either the calculation or the measurement may be at fault, since published coordinates are often much less sure than the cell.", "Measured: volume 14.69 Å³/atom (293 K, diffraction)."], "notes_on_the_results": {"notes": ["DFT reaches this structure both by itself and after a learned potential has taken the relaxation's first steps. No distortion of lower symmetry was looked for, except any that an order of spins or orbitals brings, so the crystal may be unstable against one.", "Through its 8 N, Pb shares faces with 2 Pb. That count leaves out C.", "The relaxed crystal is itself among the listed phases, one from the Materials Project, and the Materials Project or the COD lists a sample in its space group.", "No moments survive from a start with parallel spins.", "The band gap is direct, at a point near k = (0, 0.47, 0.06). The valence bands are as high at the zone-boundary point k = (0, 0.5, 0.5), to within 0.01 eV. Here k is in the reciprocal axes of the conventional cell."]}, "run_times": {"relaxation_and_ground_state": ["The learned potential PET-MAD, first guess at the structure, which DFT may not use (44 atoms): 23 s on 4 vCPUs (AMD EPYC).", "r²SCAN single point, 2 runs (44 atoms, 20 k-points, spin-polarised): 8 to 9 s each on 16 vCPUs (AMD EPYC).", "r²SCAN single point (44 atoms, 12 k-points): 22 s on 4 vCPUs (Intel Xeon).", "r²SCAN relaxation, 4 runs (44 atoms): from 9 s (12 k-points, 5 steps) to 39 s (12 k-points, 8 steps) on 16 vCPUs, summing to 89 s.", "r²SCAN single point with band energies, 4 runs (44 atoms, 20 k-points): from 7 s (bands at 7 k-points) to 19 s (bands at 65 k-points) on 16 vCPUs (AMD EPYC), summing to 47 s.", "r²SCAN+SOC single point with band energies, 2 runs (44 atoms, 12 k-points): 38 s (bands at 13 k-points) and 61 s (with a search for the band edges over many further k-points) on 16 vCPUs (Intel Xeon).", "Together these used 70 vCPU-minutes."]}}